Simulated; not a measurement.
{"formula": "Ti2TaNb5", "space_group": "I4/mmm", "property": "Bader charges", "method": {"name": "r²SCAN, with Bader's analysis of the density", "program": "our DFT code", "known_error": "In our tests on over 100 crystals, our DFT code's and VASP's mean charges of an element differed by 0.01 e in the median, and by about 0.3 e at most, in perchlorates, where our DFT code's match a calculation with all the electrons."}, "notes": ["Sites are numbered by element in the order of the structure's list, and are given only where an element's atoms differ by 0.05 e or more.", "A Bader charge is not an oxidation state: in a salt it's usually smaller, and in an alloy it also counts how the atoms share the space.", "Our own script averages the atoms' charges, and gives any maximum of the density on a bond between two like atoms of a non-metal or metalloid to those atoms.", "Electrons between the atoms, as in an electride, count as an atom's unless the density has a maximum there.", "The values leave out spin–orbit coupling."], "caution": "The crystal's structure or ground state is in some doubt; see the notes after the results.", "values": {"mean_charges_e": {"Ti": 0.87, "Ta": -0.42, "Nb": -0.26}, "charges_of_unlike_sites_e": {"Nb1": -0.15, "Nb2": -0.29}, "mean_basin_volumes_Å3": {"Ti": 12.2, "Ta": 20.3, "Nb": 19.5}}, "structure": {"cell": {"a": 6.58, "c": 6.576}, "sites": [["Ti", "4c", 0, 0.5, 0], ["Ta", "2a", 0, 0, 0], ["Nb", "2b", 0, 0, 0.5], ["Nb", "8f", 0.25, 0.25, 0.25]], "relaxed_in": "r²SCAN", "starting_structure": "a calculated one from the Alexandria database"}, "ground_state": {"method": "r²SCAN", "program": "our DFT code", "energy_above_hull_meV_per_atom": 45, "magnetic_order": "antiferromagnetic"}, "notes_on_the_results": {"notes": ["The remaining notes are on the crystal's structure and ground state.", "DFT often gives a metal weak moments that the real one lacks, so this one's may not be real.", "In its magnetic order, a distortion strains the crystal by up to 0.7%, which is averaged out in the structure that is given."]}, "run_times": {"this_property": ["Our DFT code, r²SCAN single point with Bader charges (16 atoms, 360 k-points, spin-polarised): 94 s on 16 vCPUs (AMD EPYC)."]}}